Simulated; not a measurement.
{"formula": "CuZnSb2", "space_group": "Amm2", "property": "Mössbauer parameters", "of": {"nucleus": "121Sb"}, "method": {"name": "r²SCAN", "program": "dft", "known_error": "In our tests its isomer shifts missed 16 measured ones by 0.5 mm/s on average, and its quadrupole couplings missed 83 measured ones of various elements, three of them Sb's, by 10% in the median."}, "notes": ["The parameters are for atoms at rest. Velocities are for the γ ray of 37.13 keV. The coupling is eQVzz, for the ground level's tabulated quadrupole moment Q of −543 mb (Stone, IAEA, INDC(NDS)-0833, 2021). A site's number counts its element's sites in the structure's order.", "The isomer shift is against InSb, from the density at the nucleus by a straight line that is fitted to the measured shifts of 16 sites. In our tests that line put InSb itself at +0.47 mm/s, and not at zero. How well it ranks similar crystals hasn't been tested.", "Spin–orbit coupling is left out, which can move the gradients at and beside Sb. In our tests it moved some heavy elements' by next to nothing, and Bi's in Bi₂Se₃ by over half."], "structure": {"cell": {"a": 4.473, "b": 5.117, "c": 7.776}, "sites": [["Cu", "2a", 0, 0, 0], ["Zn", "2b", 0.5, 0, 0.1573], ["Sb", "2a", 0, 0, 0.3568], ["Sb", "2b", 0.5, 0, 0.8122]], "relaxed_in": "r²SCAN", "starting_structure": "a calculated one from the Alexandria database"}, "values": {"sites": {"Sb1": {"isomer_shift_mm_per_s": -2.19, "quadrupole_coupling_mm_per_s": 8.51, "Vzz_1e21_V_per_m2": -19.4, "asymmetry": 0.43, "Vzz_axis": "along c (towards a neighbouring Cu)"}, "Sb2": {"isomer_shift_mm_per_s": -1.82, "quadrupole_coupling_mm_per_s": 7.41, "Vzz_1e21_V_per_m2": -16.9, "asymmetry": 0.51, "Vzz_axis": "along c (towards a neighbouring Zn)"}}, "mean_isomer_shift_mm_per_s": -2.01}, "ground_state": {"method": "r²SCAN", "program": "dft", "energy_above_hull_meV_per_atom": 129, "magnetic_order": "none"}, "notes_on_the_results": {"notes": ["By Löwdin's projections, Sb1's valence shell holds 1.86 s and 3.65 p electrons, of which the p orbital along the axis of Vzz holds 1.39 electrons, and the two across it 1.13 each on average; Sb2's valence shell holds 1.86 s and 3.73 p electrons, of which the p orbital along the axis of Vzz holds 1.40 electrons, and the two across it 1.16 each on average. These counts move charge from anions to cations, so they compare only between sites with like neighbours, and to about 0.03 electron. In our tests such counts followed large changes of a gradient, but not always those of about 10%. In a few test crystals an s electron was worth about −19 mm/s of shift, and a p electron +1."]}, "run_times": {"this_property": ["r²SCAN single point with electric field gradients, 2 runs (4 atoms): 34 s (4,320 k-points) and 46 s (12,096 k-points) on 16 vCPUs (Intel Xeon).", "r²SCAN single point (4 atoms, 2,376 k-points): 1.8 min on 4 vCPUs (Intel Xeon).", "Together these used 28 vCPU-minutes."]}}